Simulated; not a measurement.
{"material": "amorphous Y₀.₈Mg₀.₂O₁.₄ on 4H-SiC", "family": "amorphous insulators on GaN and silicon carbide", "design": {"channel": "4H-SiC", "host": "Y", "guest": "Mg", "share": 0.2, "nitrogen": 0}, "what": "band alignment of amorphous Y₀.₈Mg₀.₂O₁.₄ on 4H-SiC(0001)", "method": "The line-up is the mean of 10 stacks in r²SCAN, and the insulator's edges are the median of 6 vibrating cells in dielectric-dependent PBE0. All were quenched with the learned potential PET-MAD. The channel's edges are HSE06's, with spin–orbit coupling. The code is our DFT code, but for the channel's lattice and spin–orbit shift and the permittivity, which are VASP's. The interfaces are abrupt, with no interlayer. A stack has a gap if r²SCAN gives it over 0.3 eV at its one k-point. The others are averaged in, and the barriers are unsound if they are the majority. The optical permittivity is from r²SCAN in VASP.", "check_against_measurements": {"summary": "Barriers for holes were compared with 18 photoemission values from three groups, mostly of simple oxides on GaN. A change of insulator within one group's values was 0.63 eV off, against 1.03 eV for predicting no change, but among the metal oxides alone it was hardly better than predicting no change. Barriers for electrons failed the same check (1.6 eV off, no better than no change), and oxynitrides, the interface's own dipole and the other properties are unchecked.", "properties": {"barrier for holes": {"bar": "missed, with an error in a change of 0.63 eV, where 0.5 was allowed and predicting no change gives 1.03", "least_change_taken_as_resolved": "0.65 eV"}}, "failed": {"barrier for electrons": "an error in a change of 1.63 eV, against a bar of 0.50 and 1.60 for predicting no change"}}, "caveats": ["The hybrid's gaps of these glasses can miss those of real films by about 2 eV either way. Silica's is 9.9 eV against a measured 8.9 (Afanas'ev and Stesmans, 2000), and MgO's barriers on GaN are 2.3 eV for holes and 0.1 for electrons, against a measured 1.2 and 2.8 (Supardan and colleagues, 2019)."], "caution": "Some of these results are doubtful; see the notes after them.", "percent_of_stacks_with_a_gap": 100.0, "channel_gap_ev": 3.137, "values": {"electron_barrier_ev": 0.187, "hole_barrier_ev": 2.487, "insulator_gap_ev": 5.812, "density_g_cm3": 4.769, "optical_permittivity": 3.716}, "standard_errors_of_sampling": {"electron_barrier_ev": 0.178, "hole_barrier_ev": 0.163, "insulator_gap_ev": 0.095, "density_g_cm3": 0.018, "optical_permittivity": 0.012}, "definitions": "The barrier for holes is the channel's valence edge less the insulator's, and that for electrons is the insulator's conduction edge less the channel's. By our own rule, the glass's valence edge passes over one filled level for every 20 anions, which in oxides usually puts it 0.2 to 0.7 eV under the highest, and with nitrogen can put it further. Its conduction edge passes over up to as many empty levels that are spread over fewer than ten atoms.", "notes_on_the_results": {"known_limit": "Against 12 measured cases on GaN and SiC, ten of this method's conduction edges were within about 0.8 eV, as often high as low. MgO's was about 3 eV too low, and that of an oxide of Al and Ti 1.5 eV too high. So a change in the barrier for electrons between insulators was no better than predicting none. "}, "run_times": ["r²SCAN and HSE06 on the channel's crystal in our DFT code (8 atoms): 8 s on 16 vCPUs (Intel Xeon).", "melt, quench and vibrations of the glass with PET-MAD, 6 runs (108 atoms): 1,664 to 1,764 s each on 4 vCPUs (AMD EPYC).", "r²SCAN relaxation of the glass in our DFT code, 6 runs (108 atoms): 193 to 602 s each on 16 vCPUs (AMD EPYC, Intel Xeon).", "levels of the glass in our DFT code, once with HSE06 and twice with dielectric-dependent PBE0, 6 runs (108 atoms): 225 to 496 s each on 16 vCPUs (AMD EPYC, Intel Xeon).", "melt and quench of the insulator on the channel with PET-MAD, 10 runs (276 atoms): 1,029 to 1,886 s each on 16 vCPUs (AMD EPYC).", "r²SCAN relaxation of the stack in our DFT code, 10 runs (372 atoms): 174 to 323 s each on 16 vCPUs (AMD EPYC)."]}